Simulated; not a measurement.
{"formula": "Co3Pt", "space_group": "Pmm2", "property": "electric field gradients and quadrupole couplings", "method": {"name": "r²SCAN", "program": "dft", "known_error": "These runs use the DFT code's usual PAW data, as the ground state did."}, "notes": ["The gradients are for atoms at rest. Vzz is the tensor's principal value of largest size. A coupling is the size of eQVzz/h, for the isotope's tabulated quadrupole moment Q (Stone, IAEA, INDC(NDS)-0833, 2021). A site's number counts its element's sites in the structure's order.", "Spin–orbit coupling is left out, which can move the gradients at and beside Pt. In our tests it moved some heavy elements' by next to nothing, and Bi's in Bi₂Se₃ by over half.", "We haven't compared a gradient at Pt with measurement, so the known error doesn't cover it.", "The gradients are those of the magnetic state, whose order, uneven filling of the orbitals or slight distortion can give a site a gradient or an asymmetry that the structure's symmetry forbids. Where it makes a site's atoms differ, the largest is given. An NQR line leaves out the hyperfine field of that order, which would split it.", "The remaining notes are on the crystal's structure and ground state.", "r²SCAN puts the magnetic metals Cr, Fe and Co too low in energy beside many of their compounds, so one that has been made can seem unstable, most of all where that element is among its competing phases.", "r²SCAN can give a metal moments that are too large, or that the real one lacks, and can choose the wrong order."], "caution": "Some of these results are doubtful; see the notes after them.", "structure": {"cell": {"a": 2.637, "b": 4.12, "c": 4.448}, "sites": [["Co", "1a", 0, 0, 0], ["Co", "1b", 0, 0.5, 0.3201], ["Co", "1c", 0.5, 0, 0.4696], ["Pt", "1d", 0.5, 0.5, 0.8208]], "relaxed_in": "r²SCAN", "starting_structure": "a calculated one from the Alexandria database"}, "values": {"sites": {"Co1": {"Vzz_1e21_V_per_m2": -0.97, "asymmetry": 0.75, "isotope": "59Co", "quadrupole_coupling_size_MHz": 9.89, "highest_NQR_line_MHz": 1.99}, "Co2": {"Vzz_1e21_V_per_m2": 0.77, "asymmetry": 0.5, "isotope": "59Co", "quadrupole_coupling_size_MHz": 7.83, "highest_NQR_line_MHz": 1.63}, "Co3": {"Vzz_1e21_V_per_m2": 2.42, "asymmetry": 0.18, "isotope": "59Co", "quadrupole_coupling_size_MHz": 24.6, "highest_NQR_line_MHz": 5.26}, "Pt": {"Vzz_1e21_V_per_m2": -5.11, "asymmetry": 0.07, "Vzz_axis": "along a (towards a neighbouring Pt)"}}}, "ground_state": {"method": "r²SCAN", "program": "dft", "energy_above_hull_meV_per_atom": 71, "magnetic_order": "ferromagnetic"}, "notes_on_the_results": {"notes": ["By Löwdin's projections in the DFT code, Pt's d orbitals hold 9.02 electrons, and dxy + dx²−y² − (dxz + dyz)/2 − dz² is +0.05, with z along the axis of Vzz. These counts move charge from anions to cations, so they compare only between sites with like neighbours, and to about 0.03 electron. A positive imbalance makes Vzz more positive, but uneven p orbitals, which aren't counted, often outweigh it.", "The gradient at Pt is what is left of large parts that cancel.", "At Co1, Co2 and Co3, a coarser mesh of k-points may change the gradient by up to a quarter, or by 0.04 × 10²¹ V/m² where it is small.", "The remaining notes are on the crystal's structure and ground state.", "The crystal lies 71 meV per atom above another structure of this formula, one from the Materials Project in space group P6_3/mmc."]}, "run_times": {"this_property": ["r²SCAN single point with electric field gradients (4 atoms, 20,520 k-points, spin-polarised): 2.1 min on 16 vCPUs (Intel Xeon).", "r²SCAN single point with electric field gradients on a coarser k-mesh as a check (4 atoms, 8,008 k-points, spin-polarised): 54 s on 16 vCPUs (Intel Xeon).", "r²SCAN single point (4 atoms, 4,356 k-points, spin-polarised): 87 s on 16 vCPUs (AMD EPYC).", "Together these used 71 vCPU-minutes."]}}